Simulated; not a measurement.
{"formula": "K3Na(SeO4)2", "space_group": "P-3m1", "property": "spin–orbit splittings at the band edges", "method": {"name": "r²SCAN with spin–orbit coupling", "program": "dft", "known_error": "In our tests on 11 semiconductors with no atom heavier than tellurium, r²SCAN's split-off energies were typically 5% under the measured ones (in Carrier and Wei, arXiv:cond-mat/0403409), while its gaps are usually too narrow, and its spin splittings have had only one test against measurement (Sakano et al., arXiv:1205.3005)."}, "notes": ["The bands, and so the gap, were made self-consistent with spin–orbit coupling, with no atom moved.", "The crystal has an inversion, which with time reversal keeps every level twofold, so no band's spins are split.", "The remaining notes are on the crystal's structure and ground state.", "A measured crystal that otherwise matches it is reported with a distortion to a lower symmetry, which the calculated one lacks.", "The gap in r²SCAN is typically 20 to 30% too narrow, by our tests."], "structure": {"cell": {"a": 5.84, "c": 7.478}, "sites": [["K", "1a", 0, 0, 0], ["K", "2d", "1/3", "2/3", 0.3373], ["Na", "1b", 0, 0, 0.5], ["Se", "2d", "1/3", "2/3", 0.778], ["O", "2d", "1/3", "2/3", 0.9956], ["O", "6i", 0.181, 0.819, 0.698]], "relaxed_in": "r²SCAN", "starting_structure": "a calculated one from the Materials Project"}, "values": {"r²SCAN_gap_without_the_coupling_eV": 4.7, "r²SCAN_gap_with_the_coupling_eV": 4.7, "valence_top_at": "Γ", "conduction_bottom_at": "Γ", "valence_spin_splitting_meV": 0, "valence_spin_splitting_coefficient_α_eV_Å": 0, "conduction_spin_splitting_meV": 0, "conduction_spin_splitting_coefficient_α_eV_Å": 0}, "ground_state": {"method": "r²SCAN", "program": "dft", "energy_above_hull_meV_per_atom": 0, "magnetic_order": "none"}, "notes_on_the_results": {"notes": ["Without the coupling, neither edge is a threefold level that lies clear of the other bands, so no split-off energy is given."]}, "run_times": {"this_property": ["r²SCAN+SOC single point with band energies (14 atoms, 48 k-points, with a search for the band edges over many further k-points): 8 s on 16 vCPUs (AMD EPYC)."]}}